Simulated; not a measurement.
{"formula": "MnAu3Zn", "space_group": "P2_1/m", "property": "Mössbauer parameters", "of": {"nucleus": "197Au"}, "method": {"name": "r²SCAN", "program": "dft", "known_error": "Those of linear gold(I) were 11 to 38% too small, and those of square-planar gold(III) up to 1.9 mm/s off, most of all where the measured one is near zero. These runs use the DFT code's usual PAW data, as the ground state did."}, "notes": ["The hyperfine field rests on the calculated magnetic order, leaves out its orbital and dipolar parts, which can be as large, and isn't given as a value. It has hardly been tested at this nucleus, and may be several times off.", "Spin–orbit coupling is left out, which can move the gradients at and beside Au. In our tests it moved some heavy elements' by next to nothing, and Bi's in Bi₂Se₃ by over half.", "The gradients are those of the magnetic state, whose order, uneven filling of the orbitals or slight distortion can give a site a gradient or an asymmetry that the structure's symmetry forbids.", "The line was fitted to shifts from −1.47 to +2.45 mm/s, so one outside that range may be further off.", "The remaining notes are on the crystal's structure and ground state.", "r²SCAN can give a metal moments that are too large, or that the real one lacks, and can choose the wrong order."], "caution": "The crystal's structure or ground state is in some doubt; see the notes after the results.", "values": {"sites": {"Au1": {"isomer_shift_mm_per_s": null, "quadrupole_splitting_mm_per_s": -1.07, "Vzz_1e21_V_per_m2": -10.1, "asymmetry": 0.03, "Vzz_axis": "along its bonds to Au and Zn", "contact_hyperfine_field_T": null}, "Au2": {"isomer_shift_mm_per_s": null, "quadrupole_splitting_mm_per_s": -1.78, "Vzz_1e21_V_per_m2": -16.7, "asymmetry": 0.01, "Vzz_axis": "towards a neighbouring Au", "contact_hyperfine_field_T": null}, "Au3": {"isomer_shift_mm_per_s": null, "quadrupole_splitting_mm_per_s": -1.12, "Vzz_1e21_V_per_m2": -10.5, "asymmetry": 0.07, "Vzz_axis": "along its bonds to Au and Mn", "contact_hyperfine_field_T": null}}}, "structure": {"cell": {"a": 4.737, "b": 4.713, "c": 7.703, "beta": 107.96}, "sites": [["Mn", "2e", 0.1229, 0.25, 0.2987], ["Au", "2e", 0.5294, 0.25, 0.113], ["Au", "2e", 0.7244, 0.25, 0.5001], ["Au", "2e", 0.9168, 0.25, 0.889], ["Zn", "2e", 0.3219, 0.25, 0.7038]], "relaxed_in": "r²SCAN", "starting_structure": "a calculated one from the Alexandria database"}, "ground_state": {"method": "r²SCAN", "program": "dft", "energy_above_hull_meV_per_atom": 21, "magnetic_order": "antiferromagnetic"}, "notes_on_the_results": {"notes": ["The parameters are for atoms at rest. Velocities are for the γ ray of 77.3 keV. The splitting has the sign of eQVzz, for the ground level's tabulated quadrupole moment Q of +547 mb (Stone, IAEA, INDC(NDS)-0833, 2021). A site's number counts its element's sites in the structure's order.", "At Au1 the isomer shift comes out as +1.59 mm/s.", "At Au1 the calculation gives a contact hyperfine field of size 103.6 T.", "At Au2 the isomer shift comes out as +2.63 mm/s.", "At Au2 the calculation gives a contact hyperfine field of size 11.9 T.", "At Au3 the isomer shift comes out as +1.80 mm/s.", "At Au3 the calculation gives a contact hyperfine field of size 41.3 T.", "By Löwdin's projections in the DFT code, Au1's d orbitals hold 9.76 electrons, and dxy + dx²−y² − (dxz + dyz)/2 − dz² is +0.01, with z along the axis of Vzz; Au2's d orbitals hold 9.74 electrons, and dxy + dx²−y² − (dxz + dyz)/2 − dz² is +0.02, with z along the axis of Vzz; Au3's d orbitals hold 9.75 electrons, and dxy + dx²−y² − (dxz + dyz)/2 − dz² is +0.02, with z along the axis of Vzz. These counts move charge from anions to cations, so they compare only between sites with like neighbours, and to about 0.03 electron. A positive imbalance makes Vzz more positive, but uneven p orbitals, which aren't counted, often outweigh it.", "The isomer shift is against a source in Pt, from the density at the nucleus by a straight line that is fitted to the measured shifts of 12 sites. It misses those by nearly a fifth of their range, so the shift isn't given as a value.", "The remaining notes are on the crystal's structure and ground state.", "Against the structure on which the magnetic orders were first compared, the lowest one's relaxation strains the crystal by up to 1.2% and shifts atoms by up to 0.12 Å."]}, "run_times": {"this_property": ["r²SCAN single point with electric field gradients (10 atoms, 2,304 k-points, spin-polarised): 5.0 min on 16 vCPUs (Intel Xeon).", "r²SCAN single point with electric field gradients on a coarser k-mesh as a check (10 atoms, 1,200 k-points, spin-polarised): 94 s on 16 vCPUs (Intel Xeon).", "r²SCAN single point (10 atoms, 792 k-points, spin-polarised): 2.8 min on 16 vCPUs (AMD EPYC).", "Together these used 2.5 vCPU-hours."]}}